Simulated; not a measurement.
{"formula": "Y4PdPSe2", "space_group": "P2/m", "property": "Bader charges", "method": {"name": "r²SCAN, with Bader's analysis of the density", "program": "our DFT code", "known_error": "In our tests on over 100 crystals, our DFT code's and VASP's mean charges of an element differed by 0.01 e in the median, and by about 0.3 e at most, in perchlorates, where our DFT code's match a calculation with all the electrons."}, "notes": ["A Bader charge is not an oxidation state: in a salt it's usually smaller, and in an alloy it also counts how the atoms share the space.", "Our own script averages the atoms' charges, and gives any maximum of the density on a bond between two like atoms of a non-metal or metalloid to those atoms.", "Electrons between the atoms, as in an electride, count as an atom's unless the density has a maximum there."], "structure": {"cell": {"a": 7.052, "b": 4.028, "c": 7.108, "beta": 108.93}, "sites": [["Y", "2m", 0.2603, 0, 0.7661], ["Y", "2n", 0.2482, 0.5, 0.2361], ["Pd", "1a", 0, 0, 0], ["P", "1e", 0.5, 0.5, 0], ["Se", "1f", 0, 0.5, 0.5], ["Se", "1g", 0.5, 0, 0.5]], "relaxed_in": "r²SCAN", "starting_structure": "a calculated one from the Alexandria database"}, "values": {"mean_charges_e": {"Y": 1.76, "Pd": -1.95, "P": -2.05, "Se": -1.53}, "mean_basin_volumes_Å3": {"Y": 15.8, "Pd": 32.5, "P": 31.1, "Se": 32.2}}, "ground_state": {"method": "r²SCAN", "program": "our DFT code", "energy_above_hull_meV_per_atom": 78, "magnetic_order": "none"}, "run_times": {"this_property": ["Our DFT code, r²SCAN single point with Bader charges (8 atoms, 432 k-points): 19 s on 16 vCPUs (Intel Xeon)."]}}